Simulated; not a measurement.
{"formula": "Ag4AuZn2", "space_group": "Pbam", "property": "plasma frequency and Fermi velocity", "method": {"name": "r²SCAN", "program": "The DFT code and BoltzTraP2 26.3.1", "known_error": "In our tests on 28 metals, its plasma frequencies missed the measured ones by 13% in the median and were mostly too high, most of all in the magnets Fe and FeSn, at 1.7 and 2.6 times the measured."}, "notes": ["BoltzTraP2 interpolated the bands from 2688 irreducible k-points. The sums over the Fermi surface are at 300 K, without spin–orbit coupling. The plasma frequency is Drude's, unscreened. All electrons are taken to have one mean free path λ, which isn't calculated. Correlations that make electrons heavier are left out."], "caution": "The crystal's structure or ground state is in some doubt; see the notes after the results.", "values": {"plasma_frequency_eV": 6.86, "rms_fermi_velocity_1e5_m_per_s": 10.2, "resistivity_times_mean_free_path_1e-16_ohm_m2": 11.3, "lowest_plasma_frequency_eV": 6.16, "highest_plasma_frequency_eV": 7.33, "resistivity_times_mean_free_path_along_best_axis_1e-16_ohm_m2": 10.4, "resistivity_times_mean_free_path_along_worst_axis_1e-16_ohm_m2": 13.5}, "structure": {"cell": {"a": 5.36, "b": 10.332, "c": 4.265}, "sites": [["Ag", "4g", 0.0247, 0.3586, 0], ["Ag", "4h", 0.1335, 0.8037, 0.5], ["Au", "2a", 0, 0, 0], ["Zn", "4h", 0.2219, 0.5489, 0.5]], "relaxed_in": "r²SCAN", "starting_structure": "a calculated one from the Alexandria database"}, "ground_state": {"method": "r²SCAN", "program": "dft", "energy_above_hull_meV_per_atom": 71, "magnetic_order": "none"}, "notes_on_the_results": {"notes": ["The plasma frequency is 7.33 eV along c, 7.03 along a and 6.16 along b, with a root mean square of 6.86. On their own k-mesh, these sums have 0.29 states per eV and atom at the Fermi level.", "The resistivity times λ is 10.4 × 10⁻¹⁶ Ω m² along c, 10.6 along a and 13.5 along b, with a harmonic mean of 11.3.", "The remaining notes are on the crystal's structure and ground state.", "The crystal's relaxation moved far from the starting structure.", "The crystal's relaxation began in space group P2_1/c with 14 atoms in the primitive cell, and ended within 0.03 Å of the higher symmetry of space group Pbam."]}, "run_times": {"this_property": ["r²SCAN single point with band energies, 13 runs (14 atoms, 210 k-points): from 22 s (bands at 72 k-points) to 68 s (bands at 320 k-points) on 16 vCPUs (Intel Xeon), summing to 8.8 min.", "BoltzTraP2, band interpolation and Boltzmann transport, 5 runs (14 atoms, 6 bands): from 13 s (165 irreducible k-points) to 52 s (2,688 irreducible k-points) on 4 vCPUs (AMD EPYC), summing to 2.1 min.", "Together these used 2.5 vCPU-hours."]}}